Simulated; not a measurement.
{"material": "Nb(110) on Ta₂C(01−11) (anti-CdI₂ structure)", "family": "metal films on conducting carbides and nitrides", "design": {"metal": "Nb(110)", "substrate": "Ta2C(01-11)"}, "interface": "Nb(110) on Ta₂C(01−11) (anti-CdI₂ structure)", "metal_structure": "bcc", "model": "A clean film on a clean face, at 0 K. It is strained to a common cell with at least six of its atoms to a layer, and never to a smaller one or a multiple of that, even where the two lattices match, so it usually meets the face at many different sites. The work of adhesion is the work to part them, or twice the metal's surface energy if that is less. The contact angle follows from it by the Young–Dupré equation.", "method": "r²SCAN+rVV10 with PAW at 450 eV, in the DFT code. The learned potential PET-MAD searched for the face's reconstruction and the film's placing, and DFT relaxed the lowest that it found, with the ceramic's lower half held and the film's outer layers rigid. There is no dipole correction. Each material's crystal and surface energy, and an insulator's band edges, were calculated once beforehand, and aren't among this design's timed runs.", "check_against_measurements": {"summary": "The work of adhesion was compared with published wetting, mostly read at second hand (Samsonov 1980, Xiao 1996, Nicholas 1998, Frage 2002, and others). Nearly all is of liquid drops, whose works were divided by 0.78, the median ratio of the liquids' measured tensions to the calculated surface energies. Only six pairs on these crystals were scored, too few for a verdict. Changes between Ag, Cu, Co and Ni on TiN were 0.89 J/m² off, against 1.68 for predicting none. The one change of substrate was 2.7 J/m² off, against a single doubtful angle for Co on ZrN, so the least change is supported only for a change of metal. On TiN and TiC, Ag, Cu, Co and Sn came out 0.5 to 1.2 J/m² too high. Pairs that reacted in the laboratory or were disputed were left out, though some are allowed here, such as Co on TiC. The angle was not scored, and the height is unchecked. Those six are all on the rock salt structure. Two that were found later, Cu on Mo₂C and Ag on Ti₂SnC, were missed by 0.1 and 0.2 J/m². The second was calculated to wet fully, so its value is just twice silver's surface energy. The other structures are unchecked, as are films of Sb, Bi and compounds.", "properties": {"work of adhesion": {"bar": "missed, with an error in a change of 1.30 J/m² where at most 0.45 was allowed, on 4 independent changes where 8 were needed", "least_change_taken_as_resolved": "1.5 J/m²"}}}, "known_limit": "The work to part is the strained film's, while the metal's surface energy is the unstrained one. The contact angle, the cap on the work of adhesion and any interface energy therefore mix the two, and may be biased where the strain changes the film's area by over 5%, as it does in this cell. The size of that bias wasn't calculated.", "work_of_adhesion_J_per_m2": 4.21, "work_to_part_J_per_m2": 4.21, "work_to_part_before_sides_relax_J_per_m2": 4.92, "work_to_part_by_PET_MAD_J_per_m2": 3.9, "given_back_as_sides_relax_J_per_m2": {"film": 0.57, "ceramic": 0.14}, "contact_angle_degrees": 46, "metal_surface_energy_J_per_m2": 2.48, "ceramic_surface_energy_mean_of_both_faces_J_per_m2": 3.0, "first_layer_above_highest_ceramic_atom_angstrom": 2.16, "first_layer_to_nearest_ceramic_atom": {"Nb–Ta": {"least_angstrom": 2.69, "mean_angstrom": 2.87, "film_atoms": 12, "film_atoms_near_the_least": 12, "near_means_within_angstrom": 0.35}, "Nb–C": {"least_angstrom": 2.28, "mean_angstrom": 3.02, "film_atoms": 12, "film_atoms_near_the_least": 5, "near_means_within_angstrom": 0.35}}, "in_the_top_angstrom_of_a_cell_of_the_bare_face": "1 C and 2 Ta", "area_angstrom2": 87.1, "film_principal_strains": [-0.0159, -0.0391], "angle_as_laid_between_film_shortest_in_plane_bond_and_face_shortest_repeat_degrees": 19.9, "k_mesh": [3, 3, 1], "crystals": ["Ta₂C is indexed in P-3m1, with a = 3.103 Å, c = 4.933 Å, as DFT relaxed it. It started from the Crystallography Open Database's entry 8101059, which PET-MAD relaxed first."], "structure_relaxed_by_PET_MAD": {"cell_angstrom": [[-7.757, 5.617, 0.0], [-7.757, -5.617, 0.0], [0.0, 0.0, 27.962]], "elements": ["Ta", "Ta", "Ta", "Ta", "Ta", "C", "C", "C", "C", "C", "Ta", "Ta", "Ta", "Ta", "Ta", "Ta", "Ta", "Ta", "Ta", "Ta", "C", "C", "C", "C", "C", "Ta", "Ta", "Ta", "Ta", "Ta", "Ta", "Ta", "Ta", "Ta", "Ta", "C", "C", "C", "C", "C", "Ta", "Ta", "Ta", "Ta", "Ta", "Ta", "Ta", "Ta", "Ta", "Ta", "C", "C", "C", "C", "C", "Ta", "Ta", "Ta", "Ta", "Ta", "Nb", "Nb", "Nb", "Nb", "Nb", "Nb", "Nb", "Nb", "Nb", "Nb", "Nb", "Nb", "Nb", "Nb", "Nb", "Nb", "Nb", "Nb", "Nb", "Nb", "Nb", "Nb", "Nb", "Nb", "Nb", "Nb", "Nb", "Nb", "Nb", "Nb", "Nb", "Nb", "Nb", "Nb", "Nb", "Nb", "Nb", "Nb", "Nb", "Nb", "Nb", "Nb", "Nb", "Nb", "Nb", "Nb", "Nb", "Nb"], "positions_angstrom": [[-10.86, 1.054, 5.564], [-7.757, 1.054, 5.564], [-4.654, 1.054, 5.564], [-1.551, 1.054, 5.564], [-13.962, 1.054, 5.564], [-4.654, -3.072, 5.5], [-9.308, 2.546, 5.5], [-6.205, 2.546, 5.5], [-10.86, -3.072, 5.5], [-7.757, -3.072, 5.5], [-3.103, -1.592, 5.847], [-7.757, 4.025, 5.847], [-12.411, -1.592, 5.847], [-9.308, -1.592, 5.847], [-6.206, -1.592, 5.847], [-4.654, -3.292, 7.819], [-9.309, 2.325, 7.819], [-6.206, 2.325, 7.819], [-10.86, -3.292, 7.819], [-7.757, -3.292, 7.819], [-3.103, -1.761, 7.987], [-7.757, 3.856, 7.987], [-12.411, -1.761, 7.987], [-9.308, -1.761, 7.987], [-6.206, -1.761, 7.987], [-4.654, -0.232, 8.174], [-1.551, -0.232, 8.174], [-13.963, -0.232, 8.174], [-10.86, -0.232, 8.174], [-7.757, -0.232, 8.174], [-3.098, -1.992, 10.176], [-7.767, 3.62, 10.178], [-12.416, -2.005, 10.155], [-9.316, -2.032, 10.187], [-6.201, -2.011, 10.151], [-4.651, -0.474, 10.377], [-1.554, -0.468, 10.412], [-13.966, -0.474, 10.376], [-10.854, -0.484, 10.36], [-7.767, -0.495, 10.363], [-12.402, 1.041, 10.509], [-9.306, 1.034, 10.558], [-6.218, 1.026, 10.511], [-3.105, 1.053, 10.55], [-7.762, -4.58, 10.551], [-4.699, -0.68, 12.559], [-1.58, -0.616, 12.604], [-13.892, -0.704, 12.554], [-10.854, -0.67, 12.537], [-7.779, -0.732, 12.526], [-12.348, 0.868, 12.727], [-9.303, 0.82, 12.894], [-6.275, 0.803, 12.727], [-3.158, 0.873, 12.78], [-7.708, -4.796, 12.764], [-10.83, 2.381, 12.802], [-7.765, 2.336, 12.804], [-4.72, 2.34, 12.769], [-9.303, -3.288, 13.031], [-6.16, -3.294, 12.778], [-14.901, 0.338, 15.001], [-17.08, -1.162, 15.373], [-19.669, -1.869, 15.194], [-22.322, -2.346, 15.227], [-16.981, 2.035, 15.753], [-19.281, 0.983, 15.088], [-21.95, 0.438, 14.987], [-24.803, -0.731, 15.097], [-19.493, 3.82, 15.144], [-22.07, 3.147, 15.214], [-17.086, -3.756, 15.214], [-19.962, -4.697, 15.014], [-13.197, -0.767, 17.606], [-15.759, -1.781, 17.713], [-18.402, -2.734, 17.697], [-20.962, -3.595, 17.645], [-15.724, 1.055, 17.819], [-18.358, 0.1, 17.749], [-20.896, -0.76, 17.634], [-23.477, -1.632, 17.715], [-18.362, 3.008, 17.762], [-20.888, 2.032, 17.625], [-23.474, 1.108, 17.616], [-26.137, 0.156, 17.602], [-14.471, 0.154, 20.132], [-17.057, -0.782, 20.132], [-19.642, -1.718, 20.132], [-22.228, -2.654, 20.132], [-17.057, 2.027, 20.132], [-19.642, 1.091, 20.132], [-22.228, 0.154, 20.132], [-24.814, -0.782, 20.132], [-19.642, 3.899, 20.132], [-22.228, 2.963, 20.132], [-17.057, -3.59, 20.132], [-19.642, -4.526, 20.132], [-13.178, -0.782, 22.462], [-15.764, -1.718, 22.462], [-18.35, -2.654, 22.462], [-20.935, -3.59, 22.462], [-15.764, 1.091, 22.462], [-18.35, 0.154, 22.462], [-20.935, -0.782, 22.462], [-23.521, -1.718, 22.462], [-18.35, 2.963, 22.462], [-20.935, 2.027, 22.462], [-23.521, 1.091, 22.462], [-26.107, 0.154, 22.462]]}, "structure_relaxed_by_DFT": {"cell_angstrom": [[-7.757, 5.617, 0.0], [-7.757, -5.617, 0.0], [0.0, 0.0, 27.962]], "elements": ["Ta", "Ta", "Ta", "Ta", "Ta", "C", "C", "C", "C", "C", "Ta", "Ta", "Ta", "Ta", "Ta", "Ta", "Ta", "Ta", "Ta", "Ta", "C", "C", "C", "C", "C", "Ta", "Ta", "Ta", "Ta", "Ta", "Ta", "Ta", "Ta", "Ta", "Ta", "C", "C", "C", "C", "C", "Ta", "Ta", "Ta", "Ta", "Ta", "Ta", "Ta", "Ta", "Ta", "Ta", "C", "C", "C", "C", "C", "Ta", "Ta", "Ta", "Ta", "Ta", "Nb", "Nb", "Nb", "Nb", "Nb", "Nb", "Nb", "Nb", "Nb", "Nb", "Nb", "Nb", "Nb", "Nb", "Nb", "Nb", "Nb", "Nb", "Nb", "Nb", "Nb", "Nb", "Nb", "Nb", "Nb", "Nb", "Nb", "Nb", "Nb", "Nb", "Nb", "Nb", "Nb", "Nb", "Nb", "Nb", "Nb", "Nb", "Nb", "Nb", "Nb", "Nb", "Nb", "Nb", "Nb", "Nb", "Nb", "Nb"], "positions_angstrom": [[-10.86, 1.054, 5.564], [-7.757, 1.054, 5.564], [-4.654, 1.054, 5.564], [-1.551, 1.054, 5.564], [-13.962, 1.054, 5.564], [-4.654, -3.072, 5.5], [-9.308, 2.546, 5.5], [-6.205, 2.546, 5.5], [-10.86, -3.072, 5.5], [-7.757, -3.072, 5.5], [-3.103, -1.592, 5.847], [-7.757, 4.025, 5.847], [-12.411, -1.592, 5.847], [-9.308, -1.592, 5.847], [-6.206, -1.592, 5.847], [-4.654, -3.292, 7.819], [-9.309, 2.325, 7.819], [-6.206, 2.325, 7.819], [-10.86, -3.292, 7.819], [-7.757, -3.292, 7.819], [-3.103, -1.761, 7.987], [-7.757, 3.856, 7.987], [-12.411, -1.761, 7.987], [-9.308, -1.761, 7.987], [-6.206, -1.761, 7.987], [-4.654, -0.232, 8.174], [-1.551, -0.232, 8.174], [-13.963, -0.232, 8.174], [-10.86, -0.232, 8.174], [-7.757, -0.232, 8.174], [-3.097, -1.982, 10.162], [-7.76, 3.632, 10.165], [-12.411, -1.992, 10.144], [-9.312, -2.003, 10.185], [-6.201, -1.996, 10.143], [-4.646, -0.453, 10.346], [-1.548, -0.445, 10.367], [-13.961, -0.455, 10.342], [-10.855, -0.47, 10.343], [-7.76, -0.478, 10.341], [-12.393, 1.059, 10.502], [-9.308, 1.053, 10.533], [-6.217, 1.045, 10.503], [-3.105, 1.083, 10.53], [-7.745, -4.553, 10.526], [-4.68, -0.645, 12.523], [-1.563, -0.58, 12.541], [-13.892, -0.675, 12.524], [-10.848, -0.639, 12.524], [-7.771, -0.686, 12.506], [-12.344, 0.881, 12.704], [-9.302, 0.848, 12.852], [-6.262, 0.829, 12.702], [-3.141, 0.898, 12.747], [-7.709, -4.751, 12.72], [-10.825, 2.415, 12.783], [-7.769, 2.375, 12.775], [-4.724, 2.374, 12.759], [-9.303, -3.244, 12.997], [-6.136, -3.25, 12.75], [-14.953, 0.362, 14.914], [-17.133, -1.258, 15.266], [-19.719, -1.907, 15.157], [-22.351, -2.35, 15.19], [-17.008, 1.987, 15.761], [-19.304, 0.972, 15.061], [-21.974, 0.452, 14.957], [-24.809, -0.811, 15.116], [-19.506, 3.803, 15.099], [-22.116, 3.183, 15.172], [-17.101, -3.832, 15.169], [-19.972, -4.711, 14.977], [-13.222, -0.807, 17.564], [-15.774, -1.81, 17.663], [-18.39, -2.758, 17.643], [-20.967, -3.62, 17.623], [-15.732, 1.023, 17.776], [-18.378, 0.062, 17.669], [-20.903, -0.793, 17.6], [-23.486, -1.651, 17.672], [-18.391, 2.987, 17.735], [-20.906, 1.995, 17.604], [-23.488, 1.085, 17.584], [-26.159, 0.132, 17.582], [-14.481, 0.126, 20.053], [-17.066, -0.81, 20.053], [-19.652, -1.746, 20.053], [-22.238, -2.682, 20.053], [-17.066, 1.998, 20.053], [-19.652, 1.062, 20.053], [-22.238, 0.126, 20.053], [-24.823, -0.81, 20.053], [-19.652, 3.871, 20.053], [-22.238, 2.935, 20.053], [-17.066, -3.619, 20.053], [-19.652, -4.555, 20.053], [-13.188, -0.81, 22.384], [-15.774, -1.746, 22.384], [-18.359, -2.682, 22.384], [-20.945, -3.619, 22.384], [-15.774, 1.062, 22.384], [-18.359, 0.126, 22.384], [-20.945, -0.81, 22.384], [-23.531, -1.746, 22.384], [-18.359, 2.935, 22.384], [-20.945, 1.998, 22.384], [-23.531, 1.062, 22.384], [-26.116, 0.126, 22.384]]}, "run_times": ["search of a film's placings with PET-MAD (108 atoms): 52 s on 16 vCPUs (Intel Xeon).", "r²SCAN+rVV10 relaxation of a slab, 5 runs (48 to 108 atoms): 26 to 347 s each on 16 vCPUs (AMD EPYC, Intel Xeon)."]}